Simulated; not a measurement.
{"defect": "Al in place of Ga", "passivant": "H", "place": "6.4 Å into the amorphous InGaZnO₄ from interface 1, amorphous InGaZnO₄ under amorphous SiO₂", "stack": "amorphous SiO₂ on amorphous InGaZnO₄ (model 2)", "series": ["H beside Al on the Ga site of amorphous InGaZnO₄ in a stack of amorphous SiO₂ on amorphous InGaZnO₄ (model 2), by its depth at interface 1, amorphous InGaZnO₄ under amorphous SiO₂"], "model": "The clean cell has 245 atoms and is 11.0 × 11.0 Å in the plane. It repeats 14 Å of amorphous InGaZnO₄ and 13 Å of amorphous SiO₂, with no vacuum. The periodic stack has 14 Å of amorphous InGaZnO₄ and 13 Å of amorphous SiO₂, with two abrupt interfaces and no hydrogen. Both glasses were melted and quenched together, with walls to keep their cations from mixing, on the learned potential NEP89, and then annealed on the learned potential PET-MAD, while a restraint kept the layers from polarising along the normal. This one was chosen from 8 that r²SCAN relaxed, by their energies, gaps, built-in fields and odd coordinations. r²SCAN aged it by keeping whichever of 280 local disturbances lowered it, and relaxed its atoms and its period at a fixed area. It is one model of many possible local structures.", "method": "Plane-wave PAW DFT in our DFT code, with waves that fade out about a cutoff of 510 eV and end at 561, the one k-point (¼, ¼, ¼) and 0.01 eV of Gaussian smearing. The meta-GGA r²SCAN and the screened hybrid HSE06 each relaxed all the atoms, at a fixed lattice. The learned potential PET-MAD, which knows no charge, relaxed 52 starts of the bare defect and 80 with the passivant, and proposed their forms. Rough neutral single points, and then the relaxed states' orbitals, suggested which charges could be stable with the Fermi level between about -0.2 and 2.9 eV on HSE06's scale below. No charge past ±4 was tried, nor past ±2 in a cell that differs from the clean one only by an O atom or an added H. r²SCAN relaxed the likeliest forms, and any that were built by rule, with the charge 0 or −1 when bare and +3, +2, +1 or 0 with the passivant. In each charge that the bare defect or the passivated one held, it also relaxed any new form among the lowest two that another learned potential found from those forms and 32 or more distortions. For the bare and the passivated defect that search had two rounds, whose starts and forms are counted together, repeats included. The second had more and other distortions, and handed up to twice as many forms to r²SCAN. HSE06 relaxed the lowest of them, and further starts. Each charge's lowest state was then solved again with a free spin and a search for lower electronic states. A charge counts only if it stays at the defect, and its periodic images are removed by this study's own solution of Komsa and Pasquarello's model for layered dielectrics. The single points are only of the charges that HSE06 holds. So small a cell can't show a shallow level. A layer's band edges are calculated apart, in the same functional on a k-mesh, and lined up by the potential at its inner atoms. They are the bulk material's, and lack a thin layer's confinement, though a monolayer's are those of the lone sheet. A crystal's have r²SCAN's shift from spin–orbit coupling, which nothing else has, and a glass's lie in the tails of its bands. No energy has vibrations or temperature.", "known_errors": "Against 10 measured activation energies of H₂'s reaction with dangling bonds and of the H's loss, with zero-point terms, HSE06 was 0.35 eV off on average (16% of their size). That missed our marks, but beat predicting no change between like cases. The others' mean misses were: HISS 0.36 eV (17%), r²SCAN 0.39 eV (18%). At the Si and Ge of a channel, its barriers counted from H₂ in the gas were on average 0.33 eV too low (21%), and its energies to free an H atom 0.48 eV too high (18%). Some of the measured barriers count from H₂ dissolved in the oxide, which could move that first error by 0.1 eV (6%) either way. Those are all in Si, SiGe, SiC or SiO₂, and no other material's, passivant's or step's energy was checked. r²SCAN's anharmonic X–H stretches were on average 2.6% from 12 measured ones, some of them on free surfaces. That failed our check, as it did no better between like cases than predicting no change. Against 10 measured levels of dangling bonds at Si and SiC under SiO₂, HSE06 was 0.58 eV off on average (28% of the gap). That failed our check, as it did no better between like cases than predicting no change. On Si its +1/0 levels were on average 0.31 eV too low (28%), and its 0/−1 levels 0.13 eV too high (12%). On SiC those of a C adatom over a second-layer C, which may not be the measured centre, were 2.01 eV too high (62%). Against 46 measured levels of main-group defects in bulk crystals, placed in the middle of such stacks' channels, HSE06 gave a value for 43, and was 0.13 eV off on average (7% of the gap). That missed our marks, but beat predicting no change between like cases. Against 24 measured levels of transition metals placed likewise, HSE06 was 0.18 eV off on average (13% of the gap). That passed our check. Against 9 measured levels in insulators, which are less surely assigned, HSE06 gave a value for 7, and was 0.54 eV off on average (8% of the insulator's calculated gap), mostly too low. That missed our marks, but beat predicting no change between like cases. Against 36 measured valence offsets at insulators, HSE06 was 0.73 eV off on average (36% of their size), mostly too low. That missed our marks, but beat predicting no change between like cases. HSE06's isotropic hyperfine couplings were a median of 22% from 9 measured ones. That missed our marks, but beat predicting no change between like cases. This stack's HSE06 barrier for holes from amorphous InGaZnO₄ into amorphous SiO₂, as a mean over its interfaces, is 0.48 eV (30%) under one laboratory's measurement. A 4×4 k-mesh moved r²SCAN's formation energies of seven defects by up to 0.03 eV (about 1%) in a stack on Si that is 12 Å wide, and a Si vacancy's by 0.18 eV (about 5%) in one of 11 Å. The search for forms had one round unless the method says two, and it can miss a lower one, above all in a glass. After one round, a harder search put some charge over 0.1 eV lower in r²SCAN in 18 of 70 random defects, by 0.55 eV on average (19% of those formation energies) and up to 1.3. After two, a third round did so in 8 of 50 others, by 0.47 eV on average (23% of those formation energies) and up to 1.0. A state with fewer than two unpaired electrons had our DFT code's light search for lower electronic states, and its standard one lowered none of 180 such states. In 139 defects, VASP's r²SCAN levels on the same structures differed by 0.02 eV on average (0.8% of the first layer's HSE06 gap). In 73 cases drawn at random, a wider search from another seed found a passivated form over 0.1 eV lower in r²SCAN for 21, by up to 3.44 eV (74% of its binding energy). In 69 cases, VASP's r²SCAN binding energy on the same structures differed by 0.03 eV on average (0.5%).", "notes": ["The lone interstitial: In HSE06's charge +1 it brings the new bonds Ga7–O228, Zn46–O88, Zn48–O63 and O111–H246.", "Bare: None of the other charges that were tried gave HSE06 a deep level in that range. This cell can't show a shallow level.", "With the passivant: Other charges were tried only in r²SCAN, which gave none that HSE06 took up. This cell can't show a shallow level.", "With the passivant: In charge +1 it lies 6.3 Å into the amorphous InGaZnO₄ from interface 2, amorphous InGaZnO₄ over amorphous SiO₂."], "conventions": "Edges, levels and orbitals count from each functional's own valence edge of amorphous InGaZnO₄, where that layer comes nearest to the bare defect, though a lone interstitial inside that layer counts from the edge at its own place. A built-in field makes that edge vary with depth, which moves any energy that changes the charge. A binding energy is what it takes to remove the passivant, and a reaction energy is negative where passivation gives energy off. An energy at an edge or at mid-gap has the Fermi level there in amorphous InGaZnO₄, and each defect in its lowest held charge. Atoms keep their numbers in the clean stack, added ones follow those, and z runs across the layers. Each near atom is at its periodic image nearest the defect, so a bond may cross the cell's edge. An IAO charge is an atom's charge in our DFT code's intrinsic atomic orbitals.", "band_edges_eV": {"HSE06": {"amorphous InGaZnO₄": {"valence": 0.0, "conduction": 2.62}, "amorphous SiO₂": {"valence": -1.45, "conduction": 6.03}}, "HISS": {"amorphous InGaZnO₄": {"valence": 0.0, "conduction": 3.55}, "amorphous SiO₂": {"valence": -1.61, "conduction": 6.93}}, "TASK": {"amorphous InGaZnO₄": {"valence": 0.0, "conduction": 2.47}, "amorphous SiO₂": {"valence": -1.69, "conduction": 6.81}}, "r²SCAN": {"amorphous InGaZnO₄": {"valence": 0.0, "conduction": 1.51}, "amorphous SiO₂": {"valence": -1.44, "conduction": 4.92}}}, "binding_energy_eV": {"against a free H atom": {"at the valence edge": {"HSE06": 5.84, "HISS": 6.46, "r²SCAN": 4.96}, "at mid-gap": {"HSE06": 4.53, "HISS": 4.68, "r²SCAN": 4.21}, "at the conduction edge": {"HSE06": 3.22, "HISS": 2.91, "r²SCAN": 3.45}}, "against interstitial H, as found at one place 5.0 Å into the amorphous InGaZnO₄": {"at the valence edge, where HSE06 gives that the charge +1": {"HSE06": 0.65, "r²SCAN": 0.63}, "at mid-gap, where HSE06 gives that the charge +1": {"HSE06": 0.65, "r²SCAN": 0.63}, "at the conduction edge, where HSE06 gives that the charge +1": {"HSE06": 0.65, "r²SCAN": 0.63}}}, "reaction_energy_at_mid-gap_eV": {"exchanging atoms with H₂ molecules": {"HSE06": -2.27, "HISS": -2.42, "r²SCAN": -1.87}}, "effect on the gap of amorphous InGaZnO₄": {"bare, it is neutral across the gap; with the passivant, it has the charge +1 across the gap, as a fixed charge or an ionised donor": ["HSE06", "HISS", "r²SCAN"]}, "lowest_held_charges_as_the_Fermi_level_rises_through_that_gap": {"bare": {"HSE06": ["0"], "HISS": ["0"], "TASK": ["0"], "r²SCAN": ["0"]}, "passivated": {"HSE06": ["+1"], "HISS": ["+1"], "r²SCAN": ["+1"]}}, "charge_transition_levels_eV": {"bare": "No deep level was found.", "passivated": "No deep level was found."}, "agreement_of_the_functionals": {"spread_of_the_binding_energy_at_mid-gap": "0.47 eV, or 10% of HSE06's binding energy", "all_give_the_reaction_with_the_elements_one_sign": true, "all_give_one_effect_on_the_gap": true}, "bare_at_mid-gap_in_HSE06": [{"charge": "0", "net_spin_moment_mu_B": 0, "atoms": [{"atom": "Al246", "bonds_angstrom": {"O88": 1.73, "O80": 1.757, "O214": 1.799, "O110": 1.83}, "bond_angles_degrees": [97.8, 98.9, 103.8, 115.4, 117.4, 123.2], "iao_charge": 1.2}], "new_bonds_angstrom": {"O80–Al246": 1.76, "O88–Al246": 1.73, "O110–Al246": 1.83, "O214–Al246": 1.8}, "largest_move_of_a_host_atom_angstrom": {"within 5 Å": 0.1, "beyond": 0.02}, "included_correction_for_periodic_images_eV": 0.0}], "passivated_in_HSE06": [{"charge": "+1", "net_spin_moment_mu_B": 0, "atoms": [{"atom": "Al246", "bonds_angstrom": {"O88": 1.737, "O80": 1.762, "O214": 1.765, "O110": 1.838}, "bond_angles_degrees": [101.7, 104.1, 105.6, 108.8, 115.3, 121.7], "iao_charge": 1.2}, {"atom": "H247", "bonds_angstrom": {"O73": 1.006}, "iao_charge": 0.37}, {"atom": "In40", "bonds_angstrom": {"O215": 2.026, "O82": 2.144, "O122": 2.157, "O181": 2.191, "O78": 2.302}, "iao_charge": 1.25, "iao_charge_in_the_clean_stack": 1.24}, {"atom": "O214", "bonds_angstrom": {"Al246": 1.765, "Zn57": 1.907, "Zn52": 1.95}, "bond_angles_degrees": [109.0, 110.6, 118.4], "iao_charge": -1.13, "iao_charge_in_the_clean_stack": -1.04}, {"atom": "Zn53", "bonds_angstrom": {"O227": 1.947, "O135": 1.978, "O92": 2.151, "O68": 2.171}, "bond_angles_degrees": [82.3, 90.9, 91.9, 107.0, 126.7, 141.2], "iao_charge": 1.53, "iao_charge_in_the_clean_stack": 1.53}, {"atom": "O73", "bonds_angstrom": {"H247": 1.006, "Ga2": 1.894, "In25": 2.19}, "bond_angles_degrees": [106.6, 109.4, 132.9], "iao_charge": -0.74, "iao_charge_in_the_clean_stack": -0.91}, {"atom": "Zn57", "bonds_angstrom": {"O214": 1.907, "O96": 1.988, "O85": 2.016, "O238": 2.071}, "bond_angles_degrees": [76.6, 86.5, 94.2, 115.9, 133.5, 135.5], "iao_charge": 1.51, "iao_charge_in_the_clean_stack": 1.52}, {"atom": "O88", "bonds_angstrom": {"Al246": 1.737, "Zn51": 1.947}, "bond_angles_degrees": [124.3], "iao_charge": -1.12, "iao_charge_in_the_clean_stack": -1.1}], "new_bonds_angstrom": {"In40–O78": 2.3, "Zn53–O92": 2.15, "O73–H247": 1.01, "O80–Al246": 1.76, "O88–Al246": 1.74, "O110–Al246": 1.84, "O214–Al246": 1.76}, "broken_bonds_angstrom": {"In40–O214": 2.86, "Zn53–O73": 3.39, "Zn57–O88": 2.97}, "largest_move_of_a_host_atom_angstrom": {"within 5 Å": 0.79, "beyond": 0.25}, "included_correction_for_periodic_images_eV": -0.02, "near_atoms_angstrom": {"O88": [-0.59, 0.78, -0.44], "Al246": [-0.15, 0.49, 1.22], "H247": [0.15, -0.49, -1.22], "O110": [1.63, 0.04, 1.18], "O73": [0.58, -1.33, -1.57], "O80": [-0.93, -0.9, 1.97], "Zn51": [-2.33, 0.37, -1.2], "In25": [2.04, -1.97, -0.08], "O214": [-0.75, 1.82, 2.21], "Ga3": [-1.46, -2.49, 0.97], "O133": [-2.62, -1.58, -0.17], "Ga4": [2.86, 1.17, 0.16], "O109": [0.35, -3.02, 0.79], "O208": [1.78, 2.68, 0.58], "O225": [-1.76, -0.66, -2.93], "Ga2": [-0.67, -2.27, -2.64], "Zn57": [-1.32, 3.24, 1.06], "Ga11": [2.39, -0.47, 2.95], "O85": [-0.6, 4.02, -0.64], "Zn52": [0.51, 2.24, 3.64], "O215": [-3.82, 0.48, 2.72], "O238": [-3.03, 3.65, -0.04], "O135": [3.11, -1.54, -3.3], "In40": [-2.41, 0.56, 4.17], "O227": [0.63, -0.42, -4.92], "O122": [-1.41, -1.21, 4.87], "O68": [-0.16, -2.95, -4.34], "O181": [-0.63, 1.41, 5.12], "Zn53": [1.76, -2.0, -4.68], "O96": [-1.19, 5.07, 1.82], "O82": [-3.22, 2.37, 5.01], "O78": [-3.97, -0.42, 5.56], "O92": [3.06, -1.36, -6.27]}}], "hydrogen's_vibrations_in_r²SCAN": {"charge": "+1", "stretches_with_only_that_bond's_atoms_moving_per_cm": [{"bond": "O73–H247", "length_angstrom": 1.008, "with_H": {"harmonic": 2876}, "with_D": {"harmonic": 2094}}], "harmonic_modes_of_its_H_with_all_other_atoms_held_per_cm": [897, 1269, 2782], "their_zero_point_energy_eV": {"H": 0.307, "D": 0.217}}, "higher_forms_with_the_passivant": {"charge +1": {"r²SCAN": [{"eV_higher": 0.41, "net_spin_moment_mu_B": 0, "new_bonds_angstrom": {"In29–O98": 2.49, "Zn59–O77": 2.28, "O77–H247": 1.04, "O80–Al246": 1.76, "O88–Al246": 1.74, "O110–Al246": 1.83, "O214–Al246": 1.81}, "broken_bonds_angstrom": {"In24–O77": 3.14, "Zn59–O86": 2.46}}, {"eV_higher": 0.59, "net_spin_moment_mu_B": 0, "new_bonds_angstrom": {"In30–O111": 2.4, "In30–O212": 2.28, "O80–Al246": 1.76, "O88–Al246": 1.73, "O110–Al246": 1.82, "O214–Al246": 1.8, "O215–H247": 1.0}, "broken_bonds_angstrom": {"In30–O215": 3.13, "Zn48–O105": 2.79}}, {"eV_higher": 0.68, "net_spin_moment_mu_B": 0, "new_bonds_angstrom": {"O80–Al246": 1.77, "O88–Al246": 1.73, "O105–H247": 0.98, "O110–Al246": 1.83, "O214–Al246": 1.8}, "broken_bonds_angstrom": {"Zn48–O105": 2.99}}, {"eV_higher": 0.77, "net_spin_moment_mu_B": 0, "new_bonds_angstrom": {"In40–O78": 2.24, "O80–Al246": 1.76, "O88–Al246": 1.73, "O110–Al246": 1.83, "O208–H247": 0.98, "O214–Al246": 1.77}, "broken_bonds_angstrom": {"In40–O214": 3.22, "Zn57–O88": 2.56}}, {"eV_higher": 0.88, "net_spin_moment_mu_B": 0, "new_bonds_angstrom": {"Zn57–O208": 2.14, "O80–Al246": 1.74, "O88–Al246": 1.81, "O88–H247": 0.97, "O110–Al246": 1.8, "O214–Al246": 1.75}, "broken_bonds_angstrom": {"In40–O214": 2.73, "Zn57–O88": 2.86, "Zn57–O238": 3.2}}, {"eV_higher": 0.94, "net_spin_moment_mu_B": 0, "new_bonds_angstrom": {"O80–Al246": 1.74, "O88–Al246": 1.81, "O88–H247": 0.97, "O110–Al246": 1.8, "O214–Al246": 1.77}, "broken_bonds_angstrom": {"In40–O214": 2.72, "Zn57–O88": 2.71}}, {"eV_higher": 1.32, "net_spin_moment_mu_B": 0, "new_bonds_angstrom": {"In40–O78": 2.14, "O80–Al246": 1.76, "O88–Al246": 1.73, "O110–Al246": 1.8, "O214–Al246": 1.88, "O214–H247": 0.97}, "broken_bonds_angstrom": {"In40–O214": 3.12}}]}}, "charges_tried_and_not_held_with_the_passivant": {"r²SCAN": {"+3": "a hole lay in the stack's own filled states, wholly or in part", "+2": "a hole lay in the stack's own filled states, wholly or in part", "0": "an electron lay in the stack's own empty states, wholly or in part"}}, "run_times": ["r²SCAN relaxation in our DFT code, 54 runs (245 to 246 atoms): 64 to 660 s each on 16 vCPUs (AMD EPYC, AMD EPYC 9755, AMD EPYC 9R45, Intel Xeon, Intel Xeon 6975P-C, Intel Xeon Platinum 8488C).", "search of the defect's forms with the learned potential PET-MAD, 6 runs (245 to 246 atoms): 169 to 536 s each on 16 vCPUs (AMD EPYC, Intel Xeon).", "r²SCAN single point with a search for lower states in our DFT code, 6 runs (245 to 246 atoms): 119 to 335 s each on 16 vCPUs (AMD EPYC, Intel Xeon, Intel Xeon 6975P-C).", "r²SCAN rough single points on the proposed forms in our DFT code, 12 runs (245 to 246 atoms): 78 to 269 s each on 16 vCPUs (AMD EPYC, AMD EPYC 9755, Intel Xeon 6975P-C).", "relaxations with a learned potential, and not DFT, 9 runs (245 to 246 atoms): 7 to 17 s each on one shared H100.", "HSE06 relaxation in our DFT code, 3 runs (245 to 246 atoms): 499 to 890 s each on 16 vCPUs (AMD EPYC, Intel Xeon, Intel Xeon Platinum 8375C).", "HSE06 single point with a search for lower states in our DFT code, 3 runs (245 to 246 atoms): 36 to 42 s each on one H200.", "HSE06 relaxation in our DFT code (245 atoms): 589 s on 32 vCPUs (Intel Xeon).", "HSE06 single point with a search for lower states in our DFT code, 2 runs (245 to 246 atoms): 754 to 1,254 s each on 32 vCPUs (AMD EPYC, AMD EPYC 9755).", "HISS single point with a search for lower states in our DFT code, 2 runs (245 to 246 atoms): 1,034 to 1,519 s each on 32 vCPUs (AMD EPYC, Intel Xeon).", "HISS single point with a search for lower states in our DFT code (245 atoms): 61 s on one H200.", "TASK single point with a search for lower states in our DFT code, 2 runs (245 atoms): 170 to 452 s each on 16 vCPUs (AMD EPYC, Intel Xeon).", "r²SCAN displacements of hydrogen in our DFT code (246 atoms): 1,421 s on 16 vCPUs (Intel Xeon).", "HSE06 relaxation in our DFT code, 5 runs (246 atoms): 17 to 92 s each on one H200."]}